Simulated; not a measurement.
{"formula": "C20H12N6O2", "space_group": "P2_1/c", "property": "spin–orbit splittings at the band edges", "method": {"name": "r²SCAN with spin–orbit coupling", "program": "dft", "known_error": "In our tests on 11 semiconductors with no atom heavier than tellurium, r²SCAN's split-off energies were typically 5% under the measured ones (in Carrier and Wei, arXiv:cond-mat/0403409), while its gaps are usually too narrow, and its spin splittings have had only one test against measurement (Sakano et al., arXiv:1205.3005)."}, "notes": ["The bands, and so the gap, were made self-consistent with spin–orbit coupling, with no atom moved.", "The crystal has an inversion, which with time reversal keeps every level twofold, so no band's spins are split.", "Coordinates of k are in the reciprocal axes of the conventional cell.", "The remaining notes are on the crystal's structure and ground state.", "In a crystal of molecules, the gap in r²SCAN+rVV10 was typically 35 to 45% narrower than by G₀W₀ in our tests."], "structure": {"cell": {"a": 6.292, "b": 7.269, "c": 17.913, "beta": 103.2}, "sites": [["C", "4e", 0.0207, 0.0348, 0.1783], ["C", "4e", 0.0332, 0.0338, 0.4265], ["C", "4e", 0.1133, 0.5143, 0.6181], ["C", "4e", 0.1464, 0.0657, 0.5648], ["C", "4e", 0.1809, 0.1001, 0.4916], ["C", "4e", 0.3017, 0.5928, 0.7668], ["C", "4e", 0.3117, 0.6084, 0.6344], ["C", "4e", 0.372, 0.2007, 0.4839], ["C", "4e", 0.4096, 0.6473, 0.7109], ["C", "4e", 0.4048, 0.669, 0.5719], ["H", "4e", 0.0297, 0.0201, 0.0602], ["H", "4e", 0.059, 0.0579, 0.3694], ["H", "4e", 0.1339, 0.608, 0.3334], ["H", "4e", 0.2607, 0.1187, 0.6148], ["H", "4e", 0.3704, 0.6239, 0.8269], ["H", "4e", 0.4357, 0.2192, 0.7737], ["O", "4e", 0.4024, 0.2395, 0.4129], ["N", "4e", 0.1108, 0.5036, 0.7517], ["N", "4e", 0.3235, 0.653, 0.4986], ["N", "4e", 0.4674, 0.7379, 0.4623]], "relaxed_in": "r²SCAN+rVV10", "starting_structure": "a measured one from the Crystallography Open Database"}, "values": {"r²SCAN_gap_without_the_coupling_eV": 2.47, "r²SCAN_gap_with_the_coupling_eV": 2.47, "valence_top_at": "zone-boundary point k = (0.5, 0.5, −0.5)", "conduction_bottom_at": "Γ", "valence_spin_splitting_meV": 0, "valence_spin_splitting_coefficient_α_eV_Å": 0, "conduction_spin_splitting_meV": 0, "conduction_spin_splitting_coefficient_α_eV_Å": 0}, "ground_state": {"method": "r²SCAN+rVV10", "program": "dft", "energy_above_hull_meV_per_atom": 289, "magnetic_order": "none"}, "notes_on_the_results": {"notes": ["Without the coupling, neither edge is a threefold level that lies clear of the other bands, so no split-off energy is given.", "The remaining notes are on the crystal's structure and ground state.", "Its volume ends 6% smaller than in the measured structure from which it began. The calculation leaves out thermal and zero-point expansion."]}, "run_times": {"this_property": ["r²SCAN single point, 2 runs (80 atoms): 11 s (60 k-points) and 12 s (12 k-points) on 16 vCPUs.", "r²SCAN single point with band energies, 3 runs (80 atoms, 12 k-points): from 12 s (bands at 35 k-points) to 38 s (bands at 57 k-points) on 16 vCPUs, summing to 62 s.", "r²SCAN+SOC single point with band energies (80 atoms, 12 k-points, with a search for the band edges over many further k-points): 60 s on 16 vCPUs (Intel Xeon).", "Together these used 39 vCPU-minutes."]}}